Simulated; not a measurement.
{"material": "GaAs₀.₅Sb₀.₅/CdS on InP(110)", "family": "junctions between semiconductors of different families", "design": {"substrate": "InP", "face": "110", "first": "GaAs0.5Sb0.5", "second": "CdS"}, "junction": "GaAs₀.₅Sb₀.₅/CdS on InP(110)", "substrate": "InP", "face": "110", "method": "VASP. Each layer is strained to the substrate's lattice and relaxed in r²SCAN+rVV10. Its band edges are HSE06's, plus the shift that spin–orbit coupling gives the valence edge in r²SCAN. A superlattice of the two, relaxed in r²SCAN, lines them up. An alloy's conduction edge is the centre of its lowest unfolded valley. Its valence edge comes from the centre of its cell's three top levels, split again by the standard three-band formula, with its parents' calculated splitting under this strain and the cell's own strength of spin–orbit coupling.", "check_against_measurements": {"summary": "Against 14 measured junctions between families, the barrier for holes missed by 0.38 eV on average and by up to 0.75. Ten have germanium or its tin alloy as one side, six of them from one laboratory, and all ten steps came out too large in size. Only two join a III–V to a II–VI, and both came out about 0.2 eV too small. The other two, with silicon and copper chloride, came out 0.6 eV too small, and silicon-rich layers were left out of these rules after that was seen. Ten were measured on (001), where the offset depends on the interface's make-up, and all were calculated on (110). Barriers for electrons missed by 0.34 on average, their changes were no better than predicting none, and the gaps weren't scored.", "properties": {"barrier for holes": {"bar": "missed, with values 0.38 eV off on average against a bar of 0.34, though its error in a change is 0.17 where predicting no change has 0.49", "least_change_taken_as_resolved": "0.65 eV"}}, "failed": {"barrier for electrons": "an error in a change of 0.34 eV, against a bar of 0.17 and 0.33 for predicting no change"}}, "limits": "The atoms are at rest and the interfaces abrupt. Each layer is taken as coherent and uniform, whether or not it could be grown so. This method's gaps are mostly too small, by up to about 0.3 eV in cubic III–V compounds, 0.5 in cubic II–VI ones and 0.9 in ZnO, so it can close a narrow gap that is really open. Real interfaces between families mix and dope each other, which is left out. Against the centre of the top levels in cells of 256 atoms, in r²SCAN without spin–orbit coupling, an alloy's valence edge was mostly within 0.04 eV, but up to 0.12 too low in alloys of very unlike anions, whose highest, partly localised level lay up to 0.18 above it. The small cell also mixes the valleys, so the conduction edge can lie 0.3 eV above the cell's lowest level, and is then uncertain by about 0.1.", "definition": "A barrier is the step in energy that a carrier meets in passing from the first layer into the second, as the mean of the superlattice's two interfaces. For electrons it is the second layer's conduction edge less the first's, and for holes the first layer's valence edge less the second's.", "barriers_eV": {"HSE06": {"electrons": -0.438, "holes": 1.636}, "HSE06 with spin–orbit coupling": {"electrons": -0.438, "holes": 1.798}}, "alignment_as_calculated": "of type II, with electrons in the second layer and holes in the first, whose edges lie 0.29 eV apart (within the method's error of touching), though its smaller barrier is near enough to zero for the method's error to change the type", "first_layer": {"material": "GaAs0.5Sb0.5", "cell": "one special quasirandom structure of 32 atoms", "unstrained_a_by_Vegards_law_A": 5.88, "mean_strain_in_plane_percent": 0.09, "strain_along_growth_axis_percent": -0.0, "mean_tensile_stress_in_plane_GPa": 0.2, "mean_bond_lengths_A": {"Ga–As": 2.476, "Ga–Sb": 2.624}, "band_gap_eV": {"HSE06": 0.896, "HSE06 with spin–orbit coupling": 0.726}, "HSE06_valleys_above_conduction_edge_eV": {"Γ": [0.0], "L": [0.33, 0.33, 0.34, 0.34], "Δ": [0.74, 0.74, 0.68], "X": [0.87, 0.87, 0.8]}, "splitting_of_top_two_valence_bands_from_its_parents_under_this_strain_eV": 0.006, "small_cells_own_highest_level_above_the_valence_edge_eV": 0.041, "structure_before_relaxing": {"cell_A": [[8.323, 0.0, 0.0], [0.0, 11.77, 0.0], [0.0, 0.0, 8.311]], "symbols": ["Ga", "As", "Ga", "As", "Ga", "As", "Ga", "As", "Ga", "Sb", "Ga", "As", "Ga", "As", "Ga", "Sb", "Ga", "Sb", "Ga", "As", "Ga", "As", "Ga", "Sb", "Ga", "Sb", "Ga", "Sb", "Ga", "Sb", "Ga", "Sb"], "positions_A": [[0.0, 0.0, 1.039], [0.0, 1.471, 3.117], [2.081, 2.942, 3.117], [2.081, 4.414, 1.039], [0.0, 0.0, 5.195], [0.0, 1.471, 7.272], [2.081, 2.942, 7.272], [2.081, 4.414, 5.195], [0.0, 5.885, 1.039], [0.0, 7.356, 3.117], [2.081, 8.828, 3.117], [2.081, 10.299, 1.039], [0.0, 5.885, 5.195], [0.0, 7.356, 7.272], [2.081, 8.828, 7.272], [2.081, 10.299, 5.195], [4.161, 0.0, 1.039], [4.161, 1.471, 3.117], [6.242, 2.942, 3.117], [6.242, 4.414, 1.039], [4.161, 0.0, 5.195], [4.161, 1.471, 7.272], [6.242, 2.942, 7.272], [6.242, 4.414, 5.195], [4.161, 5.885, 1.039], [4.161, 7.356, 3.117], [6.242, 8.828, 3.117], [6.242, 10.299, 1.039], [4.161, 5.885, 5.195], [4.161, 7.356, 7.272], [6.242, 8.828, 7.272], [6.242, 10.299, 5.195]]}, "structure_after_relaxing": {"cell_A": [[8.323, 0.0, 0.0], [0.0, 11.77, 0.0], [0.0, 0.0, 8.315]], "symbols": ["Ga", "As", "Ga", "As", "Ga", "As", "Ga", "As", "Ga", "Sb", "Ga", "As", "Ga", "As", "Ga", "Sb", "Ga", "Sb", "Ga", "As", "Ga", "As", "Ga", "Sb", "Ga", "Sb", "Ga", "Sb", "Ga", "Sb", "Ga", "Sb"], "positions_A": [[0.095, 0.101, 1.031], [0.037, 1.527, 3.082], [1.983, 3.034, 3.115], [2.052, 4.362, 1.012], [0.006, 0.204, 5.196], [0.027, 1.524, 7.305], [2.071, 2.942, 7.286], [2.04, 4.358, 5.229], [0.008, 5.783, 0.944], [0.034, 7.314, 3.094], [2.076, 8.941, 3.001], [2.042, 10.357, 0.996], [0.107, 5.882, 5.305], [0.043, 7.298, 7.315], [1.976, 8.827, 7.38], [2.051, 10.351, 5.225], [4.053, 0.001, 0.933], [4.139, 1.516, 3.092], [6.353, 2.942, 3.007], [6.277, 4.359, 1.002], [4.162, 0.106, 5.318], [4.129, 1.527, 7.318], [6.245, 2.85, 7.374], [6.268, 4.37, 5.22], [4.162, 5.681, 1.033], [4.121, 7.307, 3.083], [6.238, 8.827, 3.123], [6.267, 10.342, 1.006], [4.041, 5.778, 5.197], [4.133, 7.306, 7.305], [6.359, 8.714, 7.281], [6.277, 10.349, 5.238]]}}, "second_layer": {"material": "CdS", "cell": "four atoms", "unstrained_a_by_Vegards_law_A": 5.863, "mean_strain_in_plane_percent": 0.38, "strain_along_growth_axis_percent": -0.43, "mean_tensile_stress_in_plane_GPa": 0.3, "mean_bond_lengths_A": {"Cd–S": 2.541}, "band_gap_eV": {"HSE06": 2.094, "HSE06 with spin–orbit coupling": 2.087}, "HSE06_valleys_above_conduction_edge_eV": {"Γ": [-0.0], "L": [1.93, 1.93, 1.98, 1.98], "X": [2.35, 2.35, 2.36], "Δ": [2.46, 2.46, 2.47]}, "r2SCAN_splitting_of_top_two_valence_bands_eV": 0.024, "structure_before_relaxing": {"cell_A": [[4.161, 0.0, 0.0], [0.0, 5.885, 0.0], [0.0, 0.0, 4.136]], "symbols": ["Cd", "S", "Cd", "S"], "positions_A": [[0.0, 0.0, 1.034], [0.0, 1.471, 3.102], [2.081, 2.942, 3.102], [2.081, 4.414, 1.034]]}, "structure_after_relaxing": {"cell_A": [[4.161, 0.0, 0.0], [0.0, 5.885, 0.0], [0.0, 0.0, 4.128]], "symbols": ["Cd", "S", "Cd", "S"], "positions_A": [[0.0, -0.005, 1.032], [-0.0, 1.477, 3.096], [2.081, 2.937, 3.096], [2.081, 4.419, 1.032]]}}, "superlattice_before_relaxing": {"cell_A": [[8.323, 0.0, 0.0], [0.0, 11.77, 0.0], [0.0, 0.0, 33.142]], "symbols": ["Ga", "As", "Ga", "As", "Ga", "As", "Ga", "As", "Ga", "Sb", "Ga", "As", "Ga", "As", "Ga", "Sb", "Ga", "Sb", "Ga", "As", "Ga", "As", "Ga", "Sb", "Ga", "Sb", "Ga", "Sb", "Ga", "Sb", "Ga", "Sb", "Ga", "As", "Ga", "As", "Ga", "As", "Ga", "As", "Ga", "Sb", "Ga", "As", "Ga", "As", "Ga", "Sb", "Ga", "Sb", "Ga", "As", "Ga", "As", "Ga", "Sb", "Ga", "Sb", "Ga", "Sb", "Ga", "Sb", "Ga", "Sb", "Cd", "S", "Cd", "S", "Cd", "S", "Cd", "S", "Cd", "S", "Cd", "S", "Cd", "S", "Cd", "S", "Cd", "S", "Cd", "S", "Cd", "S", "Cd", "S", "Cd", "S", "Cd", "S", "Cd", "S", "Cd", "S", "Cd", "S", "Cd", "S", "Cd", "S", "Cd", "S", "Cd", "S", "Cd", "S", "Cd", "S", "Cd", "S", "Cd", "S", "Cd", "S", "Cd", "S", "Cd", "S", "Cd", "S", "Cd", "S", "Cd", "S", "Cd", "S"], "positions_A": [[0.095, 0.101, 1.031], [0.037, 1.527, 3.082], [1.983, 3.034, 3.115], [2.052, 4.362, 1.012], [0.006, 0.204, 5.196], [0.027, 1.524, 7.305], [2.071, 2.942, 7.286], [2.04, 4.358, 5.229], [0.008, 5.783, 0.944], [0.034, 7.314, 3.094], [2.076, 8.941, 3.001], [2.042, 10.357, 0.996], [0.107, 5.882, 5.305], [0.043, 7.298, 7.315], [1.976, 8.827, 7.38], [2.051, 10.351, 5.225], [4.053, 0.001, 0.933], [4.139, 1.516, 3.092], [6.353, 2.942, 3.007], [6.277, 4.359, 1.002], [4.162, 0.106, 5.318], [4.129, 1.527, 7.318], [6.245, 2.85, 7.374], [6.268, 4.37, 5.22], [4.162, 5.681, 1.033], [4.121, 7.307, 3.083], [6.238, 8.827, 3.123], [6.267, 10.342, 1.006], [4.041, 5.778, 5.197], [4.133, 7.306, 7.305], [6.359, 8.714, 7.281], [6.277, 10.349, 5.238], [0.095, 0.101, 9.346], [0.037, 1.527, 11.397], [1.983, 3.034, 11.43], [2.052, 4.362, 9.328], [0.006, 0.204, 13.512], [0.027, 1.524, 15.62], [2.071, 2.942, 15.601], [2.04, 4.358, 13.545], [0.008, 5.783, 9.26], [0.034, 7.314, 11.409], [2.076, 8.941, 11.317], [2.042, 10.357, 9.311], [0.107, 5.882, 13.621], [0.043, 7.298, 15.631], [1.976, 8.827, 15.695], [2.051, 10.351, 13.541], [4.053, 0.001, 9.248], [4.139, 1.516, 11.408], [6.353, 2.942, 11.323], [6.277, 4.359, 9.318], [4.162, 0.106, 13.633], [4.129, 1.527, 15.633], [6.245, 2.85, 15.689], [6.268, 4.37, 13.535], [4.162, 5.681, 9.348], [4.121, 7.307, 11.398], [6.238, 8.827, 11.438], [6.267, 10.342, 9.321], [4.041, 5.778, 13.512], [4.133, 7.306, 15.62], [6.359, 8.714, 15.596], [6.277, 10.349, 13.553], [0.0, 11.765, 17.663], [0.0, 1.477, 19.727], [2.081, 2.937, 19.727], [2.081, 4.419, 17.663], [0.0, 11.765, 21.791], [0.0, 1.477, 23.855], [2.081, 2.937, 23.855], [2.081, 4.419, 21.791], [0.0, 11.765, 25.919], [0.0, 1.477, 27.982], [2.081, 2.937, 27.982], [2.081, 4.419, 25.919], [0.0, 11.765, 30.046], [0.0, 1.477, 32.11], [2.081, 2.937, 32.11], [2.081, 4.419, 30.046], [0.0, 5.88, 17.663], [0.0, 7.362, 19.727], [2.081, 8.822, 19.727], [2.081, 10.304, 17.663], [0.0, 5.88, 21.791], [0.0, 7.362, 23.855], [2.081, 8.822, 23.855], [2.081, 10.304, 21.791], [0.0, 5.88, 25.919], [0.0, 7.362, 27.982], [2.081, 8.822, 27.982], [2.081, 10.304, 25.919], [0.0, 5.88, 30.046], [0.0, 7.362, 32.11], [2.081, 8.822, 32.11], [2.081, 10.304, 30.046], [4.161, 11.765, 17.663], [4.161, 1.477, 19.727], [6.242, 2.937, 19.727], [6.242, 4.419, 17.663], [4.161, 11.765, 21.791], [4.161, 1.477, 23.855], [6.242, 2.937, 23.855], [6.242, 4.419, 21.791], [4.161, 11.765, 25.919], [4.161, 1.477, 27.982], [6.242, 2.937, 27.982], [6.242, 4.419, 25.919], [4.161, 11.765, 30.046], [4.161, 1.477, 32.11], [6.242, 2.937, 32.11], [6.242, 4.419, 30.046], [4.161, 5.88, 17.663], [4.161, 7.362, 19.727], [6.242, 8.822, 19.727], [6.242, 10.304, 17.663], [4.161, 5.88, 21.791], [4.161, 7.362, 23.855], [6.242, 8.822, 23.855], [6.242, 10.304, 21.791], [4.161, 5.88, 25.919], [4.161, 7.362, 27.982], [6.242, 8.822, 27.982], [6.242, 10.304, 25.919], [4.161, 5.88, 30.046], [4.161, 7.362, 32.11], [6.242, 8.822, 32.11], [6.242, 10.304, 30.046]]}, "superlattice_after_relaxing": {"cell_A": [[8.323, 0.0, 0.0], [0.0, 11.77, 0.0], [0.0, 0.0, 33.142]], "symbols": ["Ga", "As", "Ga", "As", "Ga", "As", "Ga", "As", "Ga", "Sb", "Ga", "As", "Ga", "As", "Ga", "Sb", "Ga", "Sb", "Ga", "As", "Ga", "As", "Ga", "Sb", "Ga", "Sb", "Ga", "Sb", "Ga", "Sb", "Ga", "Sb", "Ga", "As", "Ga", "As", "Ga", "As", "Ga", "As", "Ga", "Sb", "Ga", "As", "Ga", "As", "Ga", "Sb", "Ga", "Sb", "Ga", "As", "Ga", "As", "Ga", "Sb", "Ga", "Sb", "Ga", "Sb", "Ga", "Sb", "Ga", "Sb", "Cd", "S", "Cd", "S", "Cd", "S", "Cd", "S", "Cd", "S", "Cd", "S", "Cd", "S", "Cd", "S", "Cd", "S", "Cd", "S", "Cd", "S", "Cd", "S", "Cd", "S", "Cd", "S", "Cd", "S", "Cd", "S", "Cd", "S", "Cd", "S", "Cd", "S", "Cd", "S", "Cd", "S", "Cd", "S", "Cd", "S", "Cd", "S", "Cd", "S", "Cd", "S", "Cd", "S", "Cd", "S", "Cd", "S", "Cd", "S", "Cd", "S", "Cd", "S"], "positions_A": [[0.078, 0.195, 1.101], [0.034, 1.749, 3.061], [1.992, 3.257, 3.149], [2.065, 4.566, 1.072], [0.004, 0.426, 5.18], [0.025, 1.739, 7.291], [2.073, 3.153, 7.31], [2.038, 4.567, 5.258], [0.002, 5.916, 0.985], [0.037, 7.534, 3.078], [2.077, 9.164, 3.023], [2.056, 10.521, 1.005], [0.108, 6.093, 5.291], [0.044, 7.512, 7.307], [1.977, 9.042, 7.388], [2.046, 10.57, 5.241], [4.07, 0.124, 0.998], [4.142, 1.738, 3.08], [6.346, 3.172, 3.008], [6.258, 4.566, 1.003], [4.161, 0.316, 5.305], [4.132, 1.737, 7.308], [6.245, 3.067, 7.377], [6.269, 4.582, 5.226], [4.159, 5.894, 0.989], [4.12, 7.534, 3.037], [6.239, 9.039, 3.156], [6.254, 10.469, 0.998], [4.039, 5.982, 5.152], [4.134, 7.52, 7.267], [6.361, 8.93, 7.309], [6.28, 10.566, 5.263], [0.089, 0.31, 9.322], [0.041, 1.751, 11.354], [1.989, 3.257, 11.441], [2.054, 4.583, 9.338], [0.007, 0.424, 13.441], [0.014, 1.685, 15.538], [2.077, 3.05, 15.537], [2.038, 4.584, 13.566], [0.006, 5.997, 9.254], [0.04, 7.527, 11.401], [2.08, 9.157, 11.333], [2.043, 10.571, 9.321], [0.103, 6.124, 13.626], [0.028, 7.514, 15.639], [1.999, 8.949, 15.65], [2.051, 10.571, 13.558], [4.057, 0.213, 9.24], [4.14, 1.735, 11.39], [6.353, 3.162, 11.332], [6.275, 4.576, 9.322], [4.162, 0.323, 13.603], [4.147, 1.688, 15.615], [6.245, 2.993, 15.621], [6.271, 4.605, 13.542], [4.163, 5.904, 9.321], [4.118, 7.516, 11.388], [6.238, 9.027, 11.498], [6.264, 10.544, 9.366], [4.044, 6.004, 13.515], [4.156, 7.483, 15.647], [6.347, 8.922, 15.647], [6.281, 10.576, 13.607], [0.004, 11.74, 17.513], [0.003, 1.244, 19.734], [2.077, 2.697, 19.679], [2.055, 4.209, 17.589], [0.003, 11.538, 21.802], [0.001, 1.253, 23.866], [2.077, 2.721, 23.824], [2.08, 4.191, 21.746], [0.0, 11.553, 25.946], [-0.003, 1.238, 28.034], [2.077, 2.696, 27.965], [2.078, 4.187, 25.906], [0.002, 11.545, 30.13], [0.02, 1.343, 32.187], [2.08, 2.89, 32.22], [2.081, 4.188, 30.02], [0.0, 5.778, 17.586], [-0.001, 7.146, 19.742], [2.078, 8.606, 19.69], [2.057, 10.175, 17.643], [0.001, 5.657, 21.8], [0.001, 7.136, 23.864], [2.077, 8.605, 23.843], [2.081, 10.078, 21.771], [0.001, 5.656, 25.933], [-0.002, 7.142, 27.996], [2.076, 8.608, 27.977], [2.077, 10.086, 25.912], [0.003, 5.635, 30.046], [0.031, 7.144, 32.13], [2.074, 8.738, 32.226], [2.078, 10.081, 30.049], [4.16, 11.688, 17.54], [4.161, 1.248, 19.733], [6.248, 2.69, 19.723], [6.274, 4.198, 17.641], [4.158, 11.543, 21.801], [4.158, 1.259, 23.861], [6.243, 2.715, 23.84], [6.241, 4.196, 21.773], [4.157, 11.547, 25.929], [4.161, 1.243, 28.005], [6.243, 2.702, 27.966], [6.242, 4.192, 25.91], [4.159, 11.539, 30.084], [4.135, 1.334, 32.13], [6.237, 2.842, 32.194], [6.238, 4.194, 30.021], [4.168, 5.681, 17.707], [4.162, 7.15, 19.795], [6.244, 8.611, 19.69], [6.269, 10.165, 17.635], [4.158, 5.656, 21.845], [4.158, 7.142, 23.894], [6.243, 8.598, 23.825], [6.241, 10.085, 21.765], [4.158, 5.65, 25.952], [4.16, 7.149, 28.004], [6.243, 8.608, 27.933], [6.243, 10.093, 25.882], [4.154, 5.644, 30.051], [4.129, 7.141, 32.141], [6.246, 8.629, 32.1], [6.243, 10.084, 29.997]]}, "run_times": ["r²SCAN+rVV10 relaxation of a strained layer in VASP, 2 runs (4 to 32 atoms): 118 to 2,269 s each on 16 vCPUs (AMD EPYC).", "r²SCAN and HSE06 levels of a strained layer in VASP, 2 runs (4 to 32 atoms): 110 to 2,403 s each on 16 vCPUs (AMD EPYC).", "r²SCAN levels of a strained layer, without and with spin–orbit coupling, in VASP, 2 runs (4 to 32 atoms): 64 to 965 s each on 16 vCPUs (AMD EPYC, Intel Xeon).", "r²SCAN relaxation of the superlattice in VASP, 3 runs (128 atoms): 4,326 to 8,542 s each on 60 vCPUs (AMD EPYC)."]}